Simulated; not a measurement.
{"formula": "RbMnTc2O8", "space_group": "P-3", "property": "electric field gradients and quadrupole couplings", "method": {"name": "r²SCAN", "program": "dft", "known_error": "In our tests on 74 crystals, none a known magnet or with a U, 83 quadrupole couplings lay typically 10% from the measured ones, but small ones can be far off, and in four salts with nearly degenerate d orbitals Fe's Mössbauer splittings were mostly 1.6 to 3 times too large."}, "notes": ["The gradients are for atoms at rest. Vzz is the tensor's principal value of largest size. A coupling is the size of eQVzz/h, for the isotope's tabulated quadrupole moment Q (Stone, IAEA, INDC(NDS)-0833, 2021). A site's number counts its element's sites in the structure's order.", "The gradients are those of the magnetic state, whose order, uneven filling of the orbitals or slight distortion can give a site a gradient or an asymmetry that the structure's symmetry forbids. Where it makes a site's atoms differ, the largest is given. An NQR line leaves out the hyperfine field of that order, which would split it.", "The remaining notes are on the crystal's structure and ground state.", "Without a U, r²SCAN can turn an insulating oxide or halide with moments into a metal.", "r²SCAN can give a metal moments that are too large, or that the real one lacks, and can choose the wrong order."], "caution": "Some of these results are doubtful; see the notes after them.", "structure": {"cell": {"a": 5.574, "c": 7.65}, "sites": [["Rb", "1a", 0, 0, 0], ["Mn", "1b", 0, 0, 0.5], ["Tc", "2d", "1/3", "2/3", 0.265], ["O", "2d", "1/3", "2/3", 0.0402], ["O", "6g", 0.0945, 0.3338, 0.3385]], "relaxed_in": "r²SCAN", "starting_structure": "a calculated one from the Alexandria database"}, "values": {"sites": {"Rb": {"Vzz_1e21_V_per_m2": -2.8, "asymmetry": 0.0, "isotope": "87Rb", "quadrupole_coupling_size_MHz": 9.02, "highest_NQR_line_MHz": 4.51}, "Mn": {"Vzz_1e21_V_per_m2": -0.32, "asymmetry": 0.0, "Vzz_axis": "along c", "isotope": "55Mn", "quadrupole_coupling_size_MHz": 2.56, "highest_NQR_line_MHz": 0.768}, "Tc": {"Vzz_1e21_V_per_m2": 3.6, "asymmetry": 0.0, "isotope": "99Tc", "quadrupole_coupling_size_MHz": 11.2, "highest_NQR_line_MHz": 1.87}, "O1": {"Vzz_1e21_V_per_m2": 3.65, "asymmetry": 0.0, "isotope": "17O", "quadrupole_coupling_size_MHz": 2.26, "highest_NQR_line_MHz": 0.677}, "O2": {"Vzz_1e21_V_per_m2": 5.15, "asymmetry": 0.12, "isotope": "17O", "quadrupole_coupling_size_MHz": 3.19, "highest_NQR_line_MHz": 0.954}}}, "ground_state": {"method": "r²SCAN", "program": "dft", "energy_above_hull_meV_per_atom": 108, "magnetic_order": "ferromagnetic"}, "notes_on_the_results": {"notes": ["By Löwdin's projections, Mn's d orbitals hold 5.19 electrons, and dxy + dx²−y² − (dxz + dyz)/2 − dz² is +0.01, with z along the axis of Vzz. These counts move charge from anions to cations, so they compare only between sites with like neighbours, and to about 0.03 electron. A positive imbalance makes Vzz more positive, but uneven p orbitals, which aren't counted, often outweigh it.", "At Rb, Tc, O1 and O2, a coarser mesh of k-points may change the gradient by up to a quarter, or by 0.04 × 10²¹ V/m² where it is small.", "The remaining notes are on the crystal's structure and ground state.", "The Mn ions lie on a symmetry axis and, by a rough count from the net moment, may have their d level partly filled. Uniform strains that split it led to no clearly lower state, but no run started from a Jahn–Teller distortion that alternates from ion to ion. So r²SCAN could have missed a gap that needs such a distortion, or an order of the orbitals or charges.", "The ground state's Fermi level lies about 0.2 eV above a gap of about 0.8 eV, with 1 electron between them for every 12 atoms."]}, "run_times": {"this_property": ["r²SCAN single point with electric field gradients, 2 runs (12 atoms, spin-polarised): 12 s (486 k-points) and 85 s (972 k-points) on 16 vCPUs.", "r²SCAN single point (12 atoms, 486 k-points, spin-polarised): 66 s on 16 vCPUs (Intel Xeon).", "Together these used 43 vCPU-minutes."]}}